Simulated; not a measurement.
{"formula": "ZrTaO4", "space_group": "P2_1/c", "property": "shifts of the vibrations at Γ with pressure", "method": {"name": "harmonic modes at Γ, from force constants by displacements in r²SCAN, in cells with 2% less and more volume, with the shape and atoms relaxed, in the same magnetic order", "program": "The DFT code, with our own scripts for the modes and their slopes", "known_error": "In our only test on a metal, Sb, the slope was nearly twice the measured one, while in 14 insulators without moments, half of 62 measured slopes, all under 10 cm⁻¹ per GPa, were met within 0.4."}, "notes": ["A Grüneisen parameter is −d ln ν/d ln V, and a slope is that times the frequency over the bulk modulus, both at zero pressure and 0 K.", "Under 50 cm⁻¹ neither a Grüneisen parameter nor a slope counts as a value, since a small error in the forces can change them much.", "In our tests, two codes' Grüneisen parameters differed by up to 0.15 for lines above 170 cm⁻¹, and mostly by up to 0.4 for those from 90 to 150, and none under 90 was compared. For a line near 90 cm⁻¹ that pressure softens fast, they were −5.9 and −4.4.", "In our tests on 20 non-magnetic metals in r²SCAN, 1.5 times the k-points along each axis changed the highest line's Grüneisen parameter by 3% or less in 18, and by 10 and 14% in the other two.", "The cell's angles change too, so the axes' changes needn't add up to the volume's.", "The k-points can move a metal's low modes far: in our tests a denser mesh raised one by half in one metal, and made a large imaginary one real in another.", "Wavevectors q are in the reciprocal axes of the conventional cell.", "The values leave out spin–orbit coupling.", "The remaining notes are on the crystal's structure and ground state.", "Without a U, r²SCAN can turn an insulating oxide or halide with moments into a metal.", "r²SCAN can give a metal moments that are too large, or that the real one lacks, and can choose the wrong order."], "caution": "Some of these results are doubtful; see the notes after them.", "values": {"highest_mode_slope_cm-1_per_GPa": 5.6, "highest_mode_gruneisen_parameter": 2.03, "least_gruneisen_parameter_of_modes_from_50_cm-1": null, "modes": [{"frequency_cm-1": 26, "symmetry": "Au", "allowed_in": "infrared", "gruneisen_parameter": null, "slope_cm-1_per_GPa": null, "kinetic_energy_and_motion": "Zr 48%, Ta 31%, O 22%"}, {"frequency_cm-1": 43, "symmetry": "Bu", "allowed_in": "infrared", "gruneisen_parameter": null, "slope_cm-1_per_GPa": null, "kinetic_energy_and_motion": "Zr 50%, Ta 31%, O 18%"}, {"frequency_cm-1": 110, "symmetry": "Au", "allowed_in": "infrared", "gruneisen_parameter": -0.2, "slope_cm-1_per_GPa": -0.1, "kinetic_energy_and_motion": "Ta 71%, Zr 23%"}, {"frequency_cm-1": 129, "symmetry": "Bu", "allowed_in": "infrared", "gruneisen_parameter": 1.8, "slope_cm-1_per_GPa": 1.0, "kinetic_energy_and_motion": "Ta 48%, Zr 48%"}, {"frequency_cm-1": 130, "symmetry": "Au", "allowed_in": "infrared", "gruneisen_parameter": 1.7, "slope_cm-1_per_GPa": 1.0, "kinetic_energy_and_motion": "Zr 53%, Ta 42%"}, {"frequency_cm-1": 135, "symmetry": "Ag", "allowed_in": "Raman", "gruneisen_parameter": -6.8, "slope_cm-1_per_GPa": -3.9, "kinetic_energy_and_motion": "O 100%"}, {"frequency_cm-1": 200, "symmetry": "Au", "allowed_in": "infrared", "gruneisen_parameter": -1.8, "slope_cm-1_per_GPa": -1.5, "kinetic_energy_and_motion": "O 83%"}, {"frequency_cm-1": 203, "symmetry": "Bu", "allowed_in": "infrared", "gruneisen_parameter": -0.47, "slope_cm-1_per_GPa": -0.4, "kinetic_energy_and_motion": "O 78%"}, {"frequency_cm-1": 228, "symmetry": "Ag", "allowed_in": "Raman", "gruneisen_parameter": -2.71, "slope_cm-1_per_GPa": -2.6, "kinetic_energy_and_motion": "O 100%"}, {"frequency_cm-1": 235, "symmetry": "Bg", "allowed_in": "Raman", "gruneisen_parameter": -1.82, "slope_cm-1_per_GPa": -1.8, "kinetic_energy_and_motion": "O 100%"}, {"frequency_cm-1": 241, "symmetry": "Bu", "allowed_in": "infrared", "gruneisen_parameter": 0.62, "slope_cm-1_per_GPa": 0.7, "kinetic_energy_and_motion": "Ta 47%, O 35%, Zr 19%"}, {"frequency_cm-1": 253, "symmetry": "Au", "allowed_in": "infrared", "gruneisen_parameter": 1.44, "slope_cm-1_per_GPa": 1.6, "kinetic_energy_and_motion": "Ta 39%, Zr 33%, O 28%"}, {"frequency_cm-1": 274, "symmetry": "Au", "allowed_in": "infrared", "gruneisen_parameter": 0.23, "slope_cm-1_per_GPa": 0.3, "kinetic_energy_and_motion": "O 66%, Ta 21%"}, {"frequency_cm-1": 277, "symmetry": "Bu", "allowed_in": "infrared", "gruneisen_parameter": 1.7, "slope_cm-1_per_GPa": 2.0, "kinetic_energy_and_motion": "O 74%, Zr 15%"}, {"frequency_cm-1": 279, "symmetry": "Bu", "allowed_in": "infrared", "gruneisen_parameter": 2.16, "slope_cm-1_per_GPa": 2.6, "kinetic_energy_and_motion": "O 68%, Zr 27%; stretches Zr–O"}, {"frequency_cm-1": 303, "symmetry": "Au", "allowed_in": "infrared", "gruneisen_parameter": 1.79, "slope_cm-1_per_GPa": 2.3, "kinetic_energy_and_motion": "Zr 65%, Ta 23%"}, {"frequency_cm-1": 309, "symmetry": "Bu", "allowed_in": "infrared", "gruneisen_parameter": 1.78, "slope_cm-1_per_GPa": 2.4, "kinetic_energy_and_motion": "Zr 58%, Ta 30%"}, {"frequency_cm-1": 329, "symmetry": "Au", "allowed_in": "infrared", "gruneisen_parameter": 1.1, "slope_cm-1_per_GPa": 1.6, "kinetic_energy_and_motion": "O 76%, Zr 15%; stretches Zr–O"}, {"frequency_cm-1": 362, "symmetry": "Bu", "allowed_in": "infrared", "gruneisen_parameter": 1.41, "slope_cm-1_per_GPa": 2.2, "kinetic_energy_and_motion": "O 82%, Zr 17%; stretches Zr–O"}, {"frequency_cm-1": 384, "symmetry": "Ag", "allowed_in": "Raman", "gruneisen_parameter": null, "slope_cm-1_per_GPa": null, "kinetic_energy_and_motion": "O 100%; stretches Zr–O"}, {"frequency_cm-1": 384, "symmetry": "Bg", "allowed_in": "Raman", "gruneisen_parameter": 0.55, "slope_cm-1_per_GPa": 0.9, "kinetic_energy_and_motion": "O 100%"}, {"frequency_cm-1": 391, "symmetry": "Bg", "allowed_in": "Raman", "gruneisen_parameter": 2.3, "slope_cm-1_per_GPa": 3.9, "kinetic_energy_and_motion": "O 100%; stretches Zr–O"}, {"frequency_cm-1": 416, "symmetry": "Au", "allowed_in": "infrared", "gruneisen_parameter": 2.08, "slope_cm-1_per_GPa": 3.7, "kinetic_energy_and_motion": "O 93%; stretches Zr–O"}, {"frequency_cm-1": 438, "symmetry": "Ag", "allowed_in": "Raman", "gruneisen_parameter": 1.82, "slope_cm-1_per_GPa": 3.4, "kinetic_energy_and_motion": "O 100%; stretches Zr–O"}, {"frequency_cm-1": 473, "symmetry": "Bg", "allowed_in": "Raman", "gruneisen_parameter": 2.34, "slope_cm-1_per_GPa": 4.8, "kinetic_energy_and_motion": "O 100%; stretches Ta–O and Zr–O"}, {"frequency_cm-1": 504, "symmetry": "Au", "allowed_in": "infrared", "gruneisen_parameter": 2.44, "slope_cm-1_per_GPa": 5.3, "kinetic_energy_and_motion": "O 93%; stretches Ta–O"}, {"frequency_cm-1": 515, "symmetry": "Bu", "allowed_in": "infrared", "gruneisen_parameter": 2.45, "slope_cm-1_per_GPa": 5.4, "kinetic_energy_and_motion": "O 93%; stretches Ta–O"}, {"frequency_cm-1": 526, "symmetry": "Ag", "allowed_in": "Raman", "gruneisen_parameter": 2.95, "slope_cm-1_per_GPa": 6.7, "kinetic_energy_and_motion": "O 100%; stretches Ta–O"}, {"frequency_cm-1": 551, "symmetry": "Bg", "allowed_in": "Raman", "gruneisen_parameter": 4.39, "slope_cm-1_per_GPa": 10.4, "kinetic_energy_and_motion": "O 100%; stretches Ta–O"}, {"frequency_cm-1": 557, "symmetry": "Bu", "allowed_in": "infrared", "gruneisen_parameter": 2.49, "slope_cm-1_per_GPa": 6.0, "kinetic_energy_and_motion": "O 97%; stretches Ta–O and Zr–O"}, {"frequency_cm-1": 561, "symmetry": "Au", "allowed_in": "infrared", "gruneisen_parameter": 2.39, "slope_cm-1_per_GPa": 5.8, "kinetic_energy_and_motion": "O 97%; stretches Ta–O and Zr–O"}, {"frequency_cm-1": 613, "symmetry": "Bg", "allowed_in": "Raman", "gruneisen_parameter": 2.54, "slope_cm-1_per_GPa": 6.7, "kinetic_energy_and_motion": "O 100%; stretches Zr–O and Ta–O"}, {"frequency_cm-1": 638, "symmetry": "Ag", "allowed_in": "Raman", "gruneisen_parameter": 2.03, "slope_cm-1_per_GPa": 5.6, "kinetic_energy_and_motion": "O 100%; stretches Ta–O and Zr–O"}], "bulk_modulus_GPa": 233, "percent_change_of_axes_for_1_percent_of_volume": {"a": 0.35, "b": 0.42, "c": 0.27}}, "structure": {"cell": {"a": 5.774, "b": 4.85, "c": 5.79, "beta": 114.03}, "sites": [["Zr", "2a", 0, 0, 0], ["Ta", "2d", 0.5, 0, 0.5], ["O", "4e", 0.1616, 0.1907, 0.3621], ["O", "4e", 0.3631, 0.7092, 0.6654]], "relaxed_in": "r²SCAN", "starting_structure": "a calculated one from the Alexandria database"}, "ground_state": {"method": "r²SCAN", "program": "dft", "energy_above_hull_meV_per_atom": 117, "magnetic_order": "ferromagnetic", "kind_of_order_is_decided_in_this_method": false}, "notes_on_the_results": {"notes": ["The line at 384 cm⁻¹ moves too unevenly on the two sides to have a single slope. Squeezing and stretching give Grüneisen parameters of 1.26 and 2.60. Any other figure for such a line is the mean of the two sides', and counts as no value.", "The lines at 26 and 43 cm⁻¹ would turn imaginary within the range of volume, so their slopes hold only close to the relaxed crystal.", "If it's really a metal, free electrons largely hide the infrared lines.", "Its harmonic spectrum, by frozen waves, has a mode of 130i cm⁻¹ at q = (1/2, 0, 0). Harmonic force constants are symmetric, but those from this crystal's frozen waves depart from that by up to 0.74 eV/Å², where under 0.01 is usual. So the waves' forces are unsound, perhaps because the electrons didn't keep one state as the atoms moved, and they don't show whether the crystal would distort. The same may have spoilt the numbers here. r²SCAN can invent an imaginary mode in a magnetic metal: in our test it gave a stable ferromagnet (hcp Co) a large one, in two programs.", "The remaining notes are on the crystal's structure and ground state.", "The magnetic order is undecided, since the lowest states are too close to rank with confidence."]}, "run_times": {"this_property": ["r²SCAN relaxation in a fixed cell, 9 runs (12 atoms, 576 k-points, spin-polarised): from 30 s (3 steps) to 56 s (4 steps) on 16 vCPUs (AMD EPYC), summing to 6.5 min.", "r²SCAN finite-difference Γ-point phonons with their ground state, 3 runs (12 atoms, 576 k-points, spin-polarised): 21 to 28 min each on 16 vCPUs (Intel Xeon), summing to 71 min.", "Together these used 21 vCPU-hours."]}}